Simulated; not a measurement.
{"formula": "Pd6SnTeS", "space_group": "I4mm", "property": "optical response and colour of a metal", "method": {"name": "r²SCAN", "program": "dft", "known_error": "In our tests on 21 metals, its reflectance near 633 nm missed the measured one by 4 percentage points in the median, but by 19 to 28 in copper, TiN and AuAl₂, and in an earlier test by 38 in VN."}, "notes": ["The spectrum is that of independent particles, without local fields or spin–orbit coupling. The free electrons' damping isn't calculated, but taken as 0.1 eV. The transitions between bands are smeared by 0.1 eV, and their lifetimes, which would smooth peaks and dips, are left out.", "A reflectance is a flat surface's at normal incidence, and the colour is that of its mirror reflection in daylight. They and ε are means over polarisations. The film is free-standing and has that mean ε, and the sunlight is AM1.5G. The sphere is far smaller than the wavelength, and a value for a range is a mean over photon energy.", "The lowest plasmon is taken as the first energy at which ε₁ rises through zero with an ε₂ under 2, or under 5 if that zero is sharp. The strongest peak of energy loss can lie far higher. Over 8 eV ε₁ often grazes zero, so the plasmon can be many eV wide, and another zero could have counted. Its energy hasn't been tested against measurement."], "values": {"unscreened_plasma_energy_of_free_electrons_eV": 3.41, "least_unscreened_plasma_energy_over_polarisations_eV": 2.33, "polarisation_of_plasmon_and_onset": "across c", "lowest_plasmon_eV": 13.67, "interband_onset_eV": null, "reflectance_percent": {"450 nm": 60, "550 nm": 58, "633 nm": 65, "650 nm": 65}, "permittivity_at_633_nm": {"ε1": -9.9, "ε2": 20}, "interband_ε2": {"0.5 eV": 61, "0.75 eV": 41, "1 eV": 51, "1.25 eV": 33, "1.5 eV": 30, "2 eV": 19, "3 eV": 7.0, "5 eV": 5.2}, "plasmonic_quality_−ε1/ε2_at_633_nm": 0.48, "colour_CIELAB": {"L*": 82, "a*": 3, "b*": 1, "C*": 3}, "sunlight_absorbed_by_an_opaque_piece_percent": 38, "daylight_through_a_10_nm_film_percent": 26, "width_of_hyperbolic_range_eV": 0.0, "absorption_of_a_small_sphere_in_water_um2_per_um3": {"400 to 700 nm": 22, "700 to 1350 nm": 4.2}, "mean_interband_ε2_from_800_to_2500_nm": 41}, "structure": {"cell": {"a": 4.01, "c": 19.744}, "sites": [["Pd", "2a", 0, 0, 0], ["Pd", "2a", 0, 0, 0.2852], ["Pd", "4b", 0, 0.5, 0.1002], ["Pd", "4b", 0, 0.5, 0.3984], ["Sn", "2a", 0, 0, 0.4975], ["Te", "2a", 0, 0, 0.8045], ["S", "2a", 0, 0, 0.167]], "relaxed_in": "r²SCAN", "starting_structure": "a calculated one, made by putting other elements into a structure from the Materials Project or the Crystallography Open Database and relaxing it with the learned potential PET-OMat"}, "ground_state": {"method": "r²SCAN", "program": "dft", "energy_above_hull_meV_per_atom": 25, "magnetic_order": "none"}, "notes_on_the_results": {"notes": ["The free electrons' plasma energy is 3.41 eV (3.8 across c and 2.3 along c). The plasmon is given for light polarised across c, where the crystal conducts best. That polarisation's ε₁ first rises through zero at 0.75 eV, but with an ε₂ of 39 that is too damped to count as a plasmon. The lowest zero that is sharp, or has little loss, is the plasmon at 13.67 eV.", "For light polarised across c, the ε₂ of the transitions between bands is already over 1 at 0.3 eV, the lowest energy that is looked at, so no onset is given. A clear window, in which it stays under 1 just above the plasmon, is looked for only where the plasmon lies under 5 eV.", "At 633 nm, depending on the polarisation, it reflects 66% across c and 62% along c, a contrast of 4 points.", "The absorption of a small sphere of it in water has no strong, clear peak between 0.5 and 5 eV, but rises to 56 μm² per μm³ by 5 eV. The sphere's plasmon needs ε₁ near −3.5 and a small ε₂.", "From 3.66 eV to 4.51 eV, ε₁ is negative for one polarisation and positive for another, and that is the widest of several such stretches. But to count as hyperbolic it has to be larger in size than ε₂ in both, and no such range is 0.05 eV wide. Within that stretch it comes nearest at 3.74 eV, where ε is −0.49 + 6.0i across c and 0.40 + 4.4i along c."]}, "run_times": {"this_property": ["r²SCAN single point with independent-particle optics (9 atoms, 512 k-points, 153 bands, k·p interpolation between the k-points): 2.4 min on 4 vCPUs (AMD EPYC)."]}}